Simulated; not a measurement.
{"material": "amorphous Al₇₀Zr₁₂Ba₁₁Si₇ oxide", "nominal_atomic_percent": {"Al": 27.56, "Ba": 4.33, "O": 60.63, "Si": 2.76, "Zr": 4.72}, "how_its_cells_were_made": "The learned potential PET-MAD-S 1.6 cooled 6 melts of about 102 atoms (starting temperature 3000 to 3900 K) at 65 to 86 K/ps, with its pressure corrected to DFT's, to 45% of their starting temperature, and then to 300 K in a few ps. VASP, in r²SCAN+rVV10 without spin, then relaxed each glass's atoms and volume at 0 K. Springs kept the hot anions from pairing. So fast a quench leaves more disorder than a real glass has, and the composition may really crystallise or unmix.", "cell": "Number 3 of 6. One cell's values scatter about the glass's.", "atoms_in_the_cell": {"Al": 28, "Ba": 4, "O": 62, "Si": 3, "Zr": 5}, "structure": {"method": "A learned potential's quench, last relaxed in r²SCAN+rVV10 by our DFT code.", "cubic_cell_side_angstrom": 10.793, "positions_angstrom": {"Al": [[1.78, 9.18, 4.98], [0.43, 4.41, 10.71], [7.85, 1.8, 7.72], [2.3, 4.5, 5.96], [2.32, 0.98, 10.58], [2.53, 6.89, 7.25], [7.4, 6.64, 0.45], [4.59, 10.74, 2.29], [4.62, 7.56, 1.39], [5.5, 10.12, 7.5], [7.12, 3.92, 5.22], [9.87, 1.68, 10.69], [3.29, 6.64, 3.94], [2.14, 9.27, 0.99], [8.52, 6.44, 3.63], [10.29, 0.68, 7.71], [1.72, 2.72, 8.19], [7.75, 5.41, 8.13], [1.32, 4.11, 3.14], [5.31, 7.5, 9.07], [2.2, 6.69, 10.32], [10.28, 7.46, 0.93], [0.47, 7.22, 3.82], [5.83, 5.15, 2.63], [8.0, 3.71, 10.3], [8.28, 1.14, 5.0], [4.44, 2.87, 3.83], [10.79, 2.7, 5.58]], "Ba": [[9.03, 8.67, 6.43], [7.49, 10.07, 10.28], [10.75, 0.23, 2.73], [4.9, 2.74, 8.59]], "O": [[2.9, 3.58, 7.26], [1.39, 3.48, 4.88], [5.89, 0.19, 1.05], [4.92, 9.19, 8.87], [4.87, 7.41, 4.54], [7.9, 2.26, 3.45], [4.06, 2.04, 5.3], [5.76, 7.31, 0.02], [6.76, 7.01, 8.15], [2.14, 0.1, 5.01], [6.8, 2.44, 10.42], [2.06, 7.62, 8.83], [4.59, 10.41, 4.28], [4.26, 6.69, 7.85], [3.55, 2.2, 0.09], [3.42, 5.44, 10.4], [0.49, 6.25, 0.01], [0.69, 1.25, 0.35], [0.45, 2.05, 7.16], [9.28, 1.15, 9.08], [6.48, 0.66, 8.06], [9.82, 4.04, 6.12], [10.04, 6.44, 5.04], [7.14, 6.29, 2.2], [10.38, 3.51, 3.0], [8.69, 7.78, 0.29], [5.45, 3.9, 1.49], [1.42, 4.15, 1.34], [8.07, 3.82, 1.5], [10.0, 1.45, 4.75], [8.23, 4.69, 3.99], [7.64, 5.4, 10.01], [6.79, 5.1, 6.49], [0.11, 8.85, 4.58], [2.4, 8.47, 6.48], [3.4, 5.85, 5.64], [3.95, 10.75, 6.88], [7.51, 7.45, 4.64], [2.32, 10.0, 10.2], [7.65, 10.4, 4.36], [2.39, 1.17, 8.75], [4.32, 6.14, 2.44], [2.89, 10.65, 1.78], [9.93, 6.89, 2.6], [9.75, 3.45, 10.52], [9.31, 6.12, 7.58], [5.05, 1.63, 2.8], [7.83, 3.53, 8.4], [8.72, 1.02, 1.05], [3.11, 3.64, 3.03], [6.07, 8.92, 6.33], [1.11, 5.72, 6.75], [8.81, 0.55, 6.76], [3.02, 7.79, 0.71], [5.21, 8.92, 2.33], [0.49, 8.83, 1.26], [7.33, 2.37, 5.99], [0.42, 10.02, 7.78], [1.33, 3.83, 9.4], [2.3, 8.1, 3.7], [5.67, 4.18, 4.17], [1.6, 5.81, 3.63]], "Si": [[10.26, 5.55, 6.41], [8.8, 3.53, 2.9], [3.68, 0.49, 5.34]], "Zr": [[6.2, 9.03, 4.19], [5.58, 6.75, 6.27], [2.34, 9.8, 8.22], [3.45, 3.96, 0.95], [6.71, 1.96, 1.55]]}}, "density": {"method": "The volume that VASP's r²SCAN+rVV10 gave after the learned potential's quench.", "known_error": "It was 4% from the measured density (root mean square) in 45 oxide glasses and dense films.", "g_per_cm3": 3.75}, "thermal_conductivity": {"method": "Calculated by the harmonic theory of Allen and Feldman, in r²SCAN+rVV10 without spin, by our plane-wave PAW DFT code. That relaxed the cell's atoms again at its volume, to 0.003 eV/Å, and found its force constants by perturbation theory, at 500 eV and Γ. They were interpolated to 4×4×4 wavevectors, with the long-ranged forces of the Born charges. A mode's diffusivity sums its couplings to the others by the heat flux, and we gave that sum's delta function a Gaussian's standard deviation of 1.3 meV, which is four spacings of the lower half of the modes. The modes have Bose–Einstein statistics, and the structure is frozen at every temperature. Anharmonicity, the long free paths of sound waves, any electrons' heat and a film's interfaces are left out.", "known_error": "It usually reads low, and it failed its check on films. For about 55 bulk oxide glasses at room temperature, it gave a median 0.8 of the measured value, and 0.65 to 1.1 for eight in ten. About a quarter of those were measured as diffusivities, which we multiplied by our own heat capacities. For 19 oxide and nitride films the median was 0.8 too, but that range was 0.5 to 1.6, and it predicted the changes between one laboratory's films no better than assuming none. In–Zn and In–Ga–Zn oxides read 0.45 to 0.75, and no oxide of Hf or Zr could be checked. Other temperatures are nearly unchecked, and the cold values can be much lower still, as Si₃N₄'s was at 100 K.", "at_300_k_w_per_m_k": 1.02, "along_x_y_and_z_at_300_k_w_per_m_k": [1.03, 1.0, 1.04], "by_temperature_w_per_m_k": {"100 K": 0.432, "150 K": 0.653, "200 K": 0.818, "250 K": 0.937, "300 K": 1.02, "400 K": 1.14, "500 K": 1.2, "600 K": 1.24}}, "dielectric_response": {"method": "Perturbation theory in r²SCAN+rVV10 by our DFT code, on a shifted 2×2×2 mesh, with the ions' part from the harmonic modes at Γ. One soft mode can dominate that part in a cell.", "known_error": "These weren't themselves checked against measurements. In 356 oxide cells both constants were a median 2% above those of a method in VASP, whose static constant erred by about 25% against measured oxides. That one was 1.6 to 1.8 times too high for five of nine films with much La or Zr, and only 0.4 to 0.6 of the four highest measured constants, those of Nb₂O₅, SrTa₂O₆, LaLuO₃ and a bismuth borate.", "electronic_dielectric_constant": 3.03, "static_dielectric_constant": 10.7, "mean_born_charges_e": {"Al": 2.78, "Ba": 2.67, "O": -1.93, "Si": 3.16, "Zr": 4.4}}, "run_times": ["r²SCAN+rVV10 relaxation, perturbation theory with a field and Allen–Feldman sums in our DFT code (102 atoms): 353 s on 16 vCPUs (AMD EPYC)."]}